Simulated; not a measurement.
{"formula": "Sr3CaZn", "space_group": "C2/m", "property": "plasma frequency and Fermi velocity", "method": {"name": "r²SCAN", "program": "The DFT code and BoltzTraP2 26.3.1", "known_error": "In our tests on 28 metals, its plasma frequencies missed the measured ones by 13% in the median and were mostly too high, most of all in the magnets Fe and FeSn, at 1.7 and 2.6 times the measured."}, "notes": ["BoltzTraP2 interpolated the bands from 925 irreducible k-points. The sums over the Fermi surface are at 300 K, without spin–orbit coupling. The plasma frequency is Drude's, unscreened. All electrons are taken to have one mean free path λ, which isn't calculated. Correlations that make electrons heavier are left out.", "These are the figures of the magnetic order that is given, and can change much with that order.", "The remaining notes are on the crystal's structure and ground state.", "r²SCAN can give a metal moments that are too large, or that the real one lacks, and can choose the wrong order."], "caution": "The crystal's structure or ground state is in some doubt; see the notes after the results.", "structure": {"cell": {"a": 19.59, "b": 4.334, "c": 13.328, "beta": 126.24}, "sites": [["Sr", "4i", 0.0847, 0, 0.4504], ["Sr", "4i", 0.3248, 0, 0.1973], ["Sr", "4i", 0.346, 0, 0.7594], ["Ca", "4i", 0.0649, 0, 0.9295], ["Zn", "4i", 0.2619, 0, 0.463]], "relaxed_in": "r²SCAN", "starting_structure": "a calculated one from the Alexandria database"}, "values": {"plasma_frequency_eV": 1.52, "rms_fermi_velocity_1e5_m_per_s": 2.3, "resistivity_times_mean_free_path_1e-16_ohm_m2": 56.0, "lowest_plasma_frequency_eV": 0.92, "highest_plasma_frequency_eV": 1.77, "resistivity_times_mean_free_path_along_best_axis_1e-16_ohm_m2": 40.3, "resistivity_times_mean_free_path_along_worst_axis_1e-16_ohm_m2": 112, "spin_polarisation_of_current_percent": 6}, "ground_state": {"method": "r²SCAN", "program": "dft", "energy_above_hull_meV_per_atom": 48, "magnetic_order": "ferrimagnetic", "kind_of_order_is_decided_in_this_method": false}, "notes_on_the_results": {"notes": ["The plasma frequency is 1.77 eV at 15° from a, 1.73 along b and 0.92 at 15° from the normal to the ab plane, with a root mean square of 1.52.", "The resistivity times λ is 40.3 × 10⁻¹⁶ Ω m² at 16° from a, 50.4 along b and 112 at 16° from the normal to the ab plane, with a harmonic mean of 56.0.", "The mean plasma frequency is 1.11 eV for the majority spin and 1.04 eV for the minority spin, which add in squares. In these sums the two spins have 0.45 and 0.31 states per eV and atom, with root-mean-square velocities of 2.18 and 2.46 × 10⁵ m/s. With one relaxation time, the current's spin polarisation is 6%, in favour of the majority spin.", "The remaining notes are on the crystal's structure and ground state.", "The magnetic order is undecided, since a rougher run with opposed spins, which are slight within the atomic spheres, ended near or below parallel spins and wasn't followed up."]}, "run_times": {"this_property": ["r²SCAN single point with band energies, 7 runs (10 atoms, 216 k-points, spin-polarised): from 2.4 min (bands at 137 k-points) to 4.0 min (bands at 925 k-points) on 16 vCPUs (AMD EPYC), summing to 23 min.", "BoltzTraP2, band interpolation and Boltzmann transport, 4 runs (10 atoms): from 3 s (15 bands, 60 irreducible k-points) to 8 s (18 bands, 925 irreducible k-points) on 4 vCPUs (AMD EPYC), summing to 18 s.", "Together these used 6.0 vCPU-hours."]}}